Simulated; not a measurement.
{"formula": "Mg3In13", "space_group": "P4/mmm", "property": "electric field gradients and quadrupole couplings", "method": {"name": "r²SCAN", "program": "dft", "known_error": "In our tests on 74 crystals, 83 quadrupole couplings of various elements lay typically 10% from the measured ones, and within 25% four times in five, though small ones can be far off."}, "notes": ["The gradients are for atoms at rest. Vzz is the tensor's principal value of largest size. A coupling is the size of eQVzz/h, for the isotope's tabulated quadrupole moment Q (Stone, IAEA, INDC(NDS)-0833, 2021). A site's number counts its element's sites in the structure's order.", "Spin–orbit coupling is left out, which can move the gradients at and beside In. In our tests it moved some heavy elements' by next to nothing, and Bi's in Bi₂Se₃ by over half."], "caution": "Some of these results are doubtful; see the notes after them.", "values": {"sites": {"Mg1": {"Vzz_1e21_V_per_m2": 0.01}, "Mg2": {"Vzz_1e21_V_per_m2": 0.0}, "In1": {"Vzz_1e21_V_per_m2": 2.73, "asymmetry": 0.0, "Vzz_axis": "along c", "isotope": "115In", "quadrupole_coupling_size_MHz": 51.0, "highest_NQR_line_MHz": 8.5}, "In2": {"Vzz_1e21_V_per_m2": 3.45, "asymmetry": 0.0, "Vzz_axis": "along c", "isotope": "115In", "quadrupole_coupling_size_MHz": 64.4, "highest_NQR_line_MHz": 10.7}, "In3": {"Vzz_1e21_V_per_m2": 1.05, "asymmetry": 0.0, "Vzz_axis": "along c", "isotope": "115In", "quadrupole_coupling_size_MHz": 19.7, "highest_NQR_line_MHz": 3.28}, "In4": {"Vzz_1e21_V_per_m2": 3.92, "asymmetry": 0.0, "Vzz_axis": "along c", "isotope": "115In", "quadrupole_coupling_size_MHz": 73.1, "highest_NQR_line_MHz": 12.2}, "In5": {"Vzz_1e21_V_per_m2": 3.03, "asymmetry": 0.01, "Vzz_axis": "at right angles to c", "isotope": "115In", "quadrupole_coupling_size_MHz": 56.5, "highest_NQR_line_MHz": 9.42}, "In6": {"Vzz_1e21_V_per_m2": -1.85, "asymmetry": 0.41, "Vzz_axis": "at right angles to c", "isotope": "115In", "quadrupole_coupling_size_MHz": 34.6, "highest_NQR_line_MHz": 5.68}}}, "structure": {"cell": {"a": 4.598, "c": 18.764}, "sites": [["Mg", "1a", 0, 0, 0], ["Mg", "2g", 0, 0, 0.2447], ["In", "1b", 0, 0, 0.5], ["In", "1c", 0.5, 0.5, 0], ["In", "1d", 0.5, 0.5, 0.5], ["In", "2h", 0.5, 0.5, 0.2449], ["In", "4i", 0, 0.5, 0.1224], ["In", "4i", 0, 0.5, 0.368]], "relaxed_in": "r²SCAN", "starting_structure": "a guess, made by putting other elements into another crystal's structure, and relaxing or resizing it with learned potentials"}, "ground_state": {"method": "r²SCAN", "program": "dft", "energy_above_hull_meV_per_atom": 14, "magnetic_order": "none"}, "notes_on_the_results": {"notes": ["At In1, a coarser mesh of k-points changes the gradient by 11%.", "At In3, a coarser mesh of k-points changes the gradient by 13%.", "At In6, a coarser mesh of k-points changes the gradient by 8%.", "By Löwdin's projections, In2's p orbital along the axis of Vzz holds 0.60 electrons, and the two across it 0.76 each on average; In4's p orbital along the axis of Vzz holds 0.60 electrons, and the two across it 0.77 each on average; In5's p orbital along the axis of Vzz holds 0.60 electrons, and the two across it 0.76 each on average. These counts move charge from anions to cations, so they compare only between sites with like neighbours, and to about 0.03 electron. In our tests an imbalance of under 0.2 electron followed the gradient poorly.", "At Mg2, Vzz is under 0.005 in size, and is counted as zero.", "At Mg1, a coarser mesh of k-points may change the gradient by up to a quarter, or by 0.04 × 10²¹ V/m² where it is small.", "At Mg1 the asymmetry comes out as 0.00, and 25Mg's coupling and highest NQR line as 0.03 and 0.009 MHz. Only Vzz is given as a value, and it shows only that the gradient is near zero, since in a metal so small a one may be mostly the k-mesh's noise."]}, "run_times": {"this_property": ["r²SCAN single point with electric field gradients, 2 runs (16 atoms): 9 s (256 k-points) and 10 s (484 k-points) on 16 vCPUs (AMD EPYC).", "r²SCAN single point (16 atoms, 256 k-points): 15 s on 16 vCPUs (AMD EPYC).", "Together these used 9.1 vCPU-minutes."]}}